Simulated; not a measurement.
{"formula": "C15H8O7S", "space_group": "P-1", "property": "effective masses", "method": {"name": "r²SCAN+rVV10 without spin–orbit coupling or phonons, as the bare bands' conductivity masses, averaged over each edge's carriers at 300 K", "program": "The DFT code and BoltzTraP2 26.3.1"}, "notes": ["A carrier's mass is the harmonic mean over directions.", "The distance to the next band is the least at one k-point, among the states within 0.1 eV of the edge.", "A density-of-states mass gives the effective density of states at 300 K, and can lie under the conductivity mass where a band isn't parabolic.", "Values are capped at 50 mₑ. A heavier mass is only rough, and the interpolation's noise can make it far too light.", "Coordinates of k are in the reciprocal axes of the conventional cell."], "caution": "Some of these results are doubtful; see the notes after them.", "values": {"electron_mass_mₑ": 2.5, "electron_masses_by_direction_mₑ": {"at 9° from the normal to the ab plane": 1.3, "at 11° from a": 2.8, "at 10° from the normal to the ac plane": 10}, "electron_density_of_states_mass_mₑ": 2.8, "effective_density_of_conduction_states_at_300_K_per_cm3": 1.2e+20, "conduction_bottom_at": "zone-boundary point k = (0.5, 0, 0)", "distance_to_the_next_conduction_band_eV": 0.41, "hole_mass_mₑ": 14, "hole_masses_by_direction_mₑ": {"at 11° from [1−10]": 6.0, "at 15° from c": 33, "at 6° from [11−1]": "over 50"}, "hole_density_of_states_mass_mₑ": 12, "effective_density_of_valence_states_at_300_K_per_cm3": 1e+21, "valence_top_at": "zone-boundary point k = (0.5, 0.5, 0)", "distance_to_the_next_valence_band_eV": 0.0}, "structure": {"cell": {"a": 9.156, "b": 9.095, "c": 9.483, "alpha": 68.35, "beta": 63.8, "gamma": 61.03}, "sites": [["C", "2i", 0.0005, 0.094, 0.1629], ["C", "2i", 0.0244, 0.646, 0.1153], ["C", "2i", 0.0424, 0.5161, 0.2519], ["C", "2i", 0.0264, 0.9475, 0.2987], ["C", "2i", 0.1121, 0.2978, 0.947], ["C", "2i", 0.1373, 0.8514, 0.8956], ["C", "2i", 0.1286, 0.1721, 0.082], ["C", "2i", 0.153, 0.7194, 0.0353], ["C", "2i", 0.1777, 0.4579, 0.31], ["C", "2i", 0.1749, 0.8985, 0.3523], ["C", "2i", 0.2941, 0.6585, 0.0929], ["C", "2i", 0.2782, 0.1144, 0.1398], ["C", "2i", 0.3052, 0.5303, 0.2277], ["C", "2i", 0.2911, 0.9739, 0.279], ["C", "2i", 0.3785, 0.9093, 0.6739], ["H", "2i", 0.1837, 0.3571, 0.4161], ["H", "2i", 0.1854, 0.7942, 0.4553], ["H", "2i", 0.3522, 0.8442, 0.6172], ["H", "2i", 0.3928, 0.7141, 0.0304], ["H", "2i", 0.414, 0.4842, 0.2715], ["H", "2i", 0.364, 1.0383, 0.6062], ["H", "2i", 0.4015, 0.9345, 0.3186], ["H", "2i", 0.5103, 0.836, 0.6847], ["O", "2i", 0.0663, 0.1369, 0.6338], ["O", "2i", 0.0779, 0.5651, 0.6708], ["O", "2i", 0.2287, 0.382, 0.8708], ["O", "2i", 0.2585, 0.9198, 0.8347], ["O", "2i", 0.3499, 0.3114, 0.6045], ["O", "2i", 0.3505, 0.5671, 0.6433], ["O", "2i", 0.3883, 0.1793, 0.0774], ["S", "2i", 0.2707, 0.4509, 0.6831]], "relaxed_in": "r²SCAN+rVV10", "starting_structure": "a measured one from the Crystallography Open Database"}, "ground_state": {"method": "r²SCAN+rVV10", "program": "dft", "energy_above_hull_meV_per_atom": 311, "magnetic_order": "none"}, "notes_on_the_results": {"notes": ["Holes, whose edge lies at the zone-boundary point k = (0.5, 0.5, 0): 6.05 mₑ at 11° from [1−10], 32.6 at 15° from c and 58 at 6° from [11−1], with a harmonic mean of 14.1. Their density-of-states mass, with all bands and valleys, is 11.8 mₑ. At the edge's own wavevector, the next band lies 0.23 eV lower. Among the states within 0.1 eV of the edge, that vertical distance falls to zero.", "HSE06 puts the valence top at Γ, so the holes' masses may differ from these.", "The remaining notes are on the crystal's structure and ground state.", "Its volume ends 7% smaller than in the measured structure from which it began. The calculation leaves out thermal and zero-point expansion.", "In our tests on crystals of molecules, so narrow a gap in r²SCAN+rVV10 was typically 25 to 40% narrower than HSE06's, which may itself be too narrow."], "on_the_method": {"known_error": "We have no test on crystals of molecules or on bands as narrow as its holes', whose masses depend strongly on the functional, and whose real carriers often hop as small polarons."}}, "run_times": {"this_property": ["r²SCAN+rVV10 single point with band energies, 6 runs (62 atoms, 3×3×3 k-mesh): from 8 s (bands at 1 k-point) to 1.8 min (bands at 320 k-points) on 16 vCPUs, summing to 5.1 min.", "BoltzTraP2, band interpolation and Boltzmann transport (62 atoms, 6 bands, 373 irreducible k-points): 5 s on 4 vCPUs (Intel Xeon).", "Together these used 82 vCPU-minutes."]}}